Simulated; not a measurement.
{"formula": "W2RuPt", "space_group": "P4/mmm", "property": "relaxed structure and formation energy", "method": {"name": "r²SCAN", "program": "our DFT code", "known_error": "On alloys and other crystals with few anions or none in our tests, it missed measured formation enthalpies by 0.05 eV per atom and volumes by 1.5% on average. Its competing phases and elements may have used any of our builds. Put on one zero, their energies agreed within 0.13 meV per atom in nine of ten, but about one magnetic run in fifty ended in another state."}, "notes": ["A learned potential took the relaxation's first steps, and DFT finished it. No distortion of lower symmetry was looked for, except any that an order of spins or orbitals brings, so the crystal may be unstable against one.", "The values with spin–orbit coupling rest on a further run, with no atom moved. All the others leave it out. In our tests on six compounds, our DFT code and VASP differed by 0.01 eV per atom on average in the coupling's effect on the formation energy.", "The hull is built from a list of measured and predicted phases of these elements, in the same method. Most of those were relaxed by a learned potential and then loosely by DFT, which in a few left the potential's cell as it was.", "In our tests the cohesive energies of 22 transition metals missed by 0.4 eV per atom on average, and a compound carries its elements' errors in proportion.", "The states at the Fermi level are averaged over about 0.1 eV.", "The formation energy is relative to bcc W, hcp Ru and fcc Pt.", "Our list of phases has no other structure of this formula, so none was compared."], "structure": {"cell": {"a": 3.899, "c": 3.929}, "sites": [["W", "2e", 0, 0.5, 0.5], ["Ru", "1a", 0, 0, 0], ["Pt", "1c", 0.5, 0.5, 0]], "relaxed_in": "r²SCAN", "before_relaxation": {"source": "a calculated one from the Alexandria database", "space_group": "P4/mmm", "cell": {"a": 3.93, "c": 3.949}, "sites": [["W", "2e", 0, 0.5, 0.5], ["Ru", "1a", 0, 0, 0], ["Pt", "1c", 0.5, 0.5, 0]]}}, "values": {"formation_energy_eV_per_atom": -0.155, "energy_above_hull_meV_per_atom": 33, "cohesive_energy_eV_per_atom": 7.13, "band_gap_eV": 0.0, "states_at_fermi_level_per_eV_per_atom": 0.49, "unenhanced_sommerfeld_coefficient_mJ_per_K2_per_mol_of_atoms": 1.16, "density_g_per_cm3": 18.45, "volume_Å3_per_atom": 14.93, "magnetic_order": "none", "formation_energy_with_spin_orbit_eV_per_atom": -0.144, "band_gap_with_spin_orbit_eV": 0.0, "states_at_fermi_level_with_spin_orbit_per_eV_per_atom": 0.5, "dimensions_of_bonding": 3, "is_polar": false, "nearest_neighbours_Å": {"Ru–Pt": 2.76, "W–W": 2.76}, "neighbours": {"W": "4 W at 2.76 Å, 4 Ru at 2.77 Å and 4 Pt at 2.77 Å [cuboctahedron]", "Ru": "4 Pt at 2.76 Å and 8 W at 2.77 Å [cuboctahedron]", "Pt": "4 Ru at 2.76 Å and 8 W at 2.77 Å [cuboctahedron]"}, "shortest_distances_of_other_pairs_Å": {"Ru–Ru": 3.9, "Pt–Pt": 3.9}, "lowest_mixture_of_other_formulas": [{"formula": "WRu2Pt", "space_group": "Cmcm", "share_of_atoms": 0.5, "formation_energy_eV_per_atom": -0.245, "structure_is_from": "our own calculations"}, {"formula": "W", "share_of_atoms": 0.312}, {"formula": "WPt2", "space_group": "Immm", "share_of_atoms": 0.188, "formation_energy_eV_per_atom": -0.348, "structure_is_from": "the Materials Project"}], "energy_above_that_mixture_meV_per_atom": 33}, "notes_on_the_results": {"notes": ["No lower state came from starting with parallel or opposed spins."]}, "run_times": {"relaxation_and_ground_state": ["The learned potential PET-MAD, first guess at the structure, which DFT may not use (4 atoms): 14 s on 4 vCPUs (Intel Xeon).", "Our DFT code, r²SCAN single point, 11 runs: from 6 s (4 atoms, 588 k-points, light settings) to 22 s (8 atoms, 384 k-points, spin-polarised, light settings) on 4 vCPUs (Intel Xeon), summing to 2.0 min.", "Our DFT code, r²SCAN relaxation (4 atoms, 588 k-points, 5 steps): 10 s on 4 vCPUs (Intel Xeon).", "Our DFT code, r²SCAN relaxation (4 atoms, 3,528 k-points, 5 steps): 16 s on 16 vCPUs (Intel Xeon).", "Our DFT code, r²SCAN single point with band energies (4 atoms, 686 k-points, bands at 326 k-points): 14 s on 4 vCPUs (Intel Xeon).", "Our DFT code, r²SCAN single point with density of states (4 atoms, 2,662 k-points): 16 s on 4 vCPUs (Intel Xeon).", "Our DFT code, r²SCAN+SOC single point with density of states (4 atoms, 2,662 k-points): 13 s on 16 vCPUs (AMD EPYC).", "Together these used 19 vCPU-minutes."]}}